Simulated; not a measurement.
{"formula": "RbSrZnF6", "space_group": "Imma", "property": "effective masses", "method": {"name": "r²SCAN without spin–orbit coupling or phonons, as the bare bands' conductivity masses, averaged over each edge's carriers at 300 K", "program": "The DFT code and BoltzTraP2 26.3.1"}, "notes": ["A carrier's mass is the harmonic mean over directions.", "The distance to the next band is the least at one k-point, among the states within 0.1 eV of the edge.", "The moments are held in their order, which a real crystal may have lost at 300 K. Another order, even of nearly the same energy, can halve or double a heavy mass.", "Values are capped at 50 mₑ. A heavier mass is only rough, and the interpolation's noise can make it far too light.", "Coordinates of k are in the reciprocal axes of the conventional cell.", "The remaining notes are on the crystal's structure and ground state.", "r²SCAN can choose the wrong magnetic order, or give one to a crystal that really has none."], "caution": "Some of these results are doubtful; see the notes after them.", "values": {"electron_mass_mₑ": 16, "electron_masses_by_direction_mₑ": {"along c": 7.4, "along b": 26, "along a": "over 50"}, "electron_density_of_states_mass_mₑ": 14, "effective_density_of_conduction_states_at_300_K_per_cm3": 1.4e+21, "conduction_bottom_at": "zone-boundary point k = (0.5, 0, 0.5)", "distance_to_the_next_conduction_band_of_its_spin_eV": "over 5", "hole_mass_mₑ": 3.1, "hole_masses_by_direction_mₑ": {"along a": 1.3, "along c": 9.6, "along b": 12}, "hole_density_of_states_mass_mₑ": 4.2, "effective_density_of_valence_states_at_300_K_per_cm3": 2.1e+20, "valence_top_at": "Γ", "distance_to_the_next_valence_band_of_its_spin_eV": 0.12}, "structure": {"cell": {"a": 7.675, "b": 7.781, "c": 9.874}, "sites": [["Rb", "4e", 0, 0.25, 0.5918], ["Sr", "4a", 0, 0, 0], ["Zn", "4c", 0.25, 0.25, 0.25], ["F", "4e", 0, 0.25, 0.1723], ["F", "4e", 0, 0.25, 0.8665], ["F", "16j", 0.2099, 0.0794, 0.3804]], "relaxed_in": "r²SCAN", "starting_structure": "a calculated one from the Alexandria database"}, "ground_state": {"method": "r²SCAN", "program": "dft", "energy_above_hull_meV_per_atom": 25, "magnetic_order": "antiferromagnetic"}, "notes_on_the_results": {"notes": ["Electrons, whose edge lies at the zone-boundary point k = (0.5, 0, 0.5): 7.38 mₑ along c, 26.4 along b and 110 along a, with a harmonic mean of 16.4. Their density-of-states mass, with all bands and valleys, is 14.4 mₑ. At the edge's own wavevector, the next band of its spin lies 7.98 eV higher. Among the states within 0.1 eV of the edge, that vertical distance falls to about 6.38 eV.", "The gap of these bands, 0.52 eV, is well under HSE06's, 1.91, so their edges may be other states than the real ones, or have other shapes.", "The remaining notes are on the crystal's structure and ground state.", "Where a spin is spread over several atoms, as here, the gap in r²SCAN was typically about half of HSE06's in our tests."], "on_the_method": {"known_error": "We have no test on magnets or on bands as narrow as its electrons' and holes', whose masses depend strongly on the functional, and whose real carriers often hop as small polarons."}}, "run_times": {"this_property": ["r²SCAN single point with band energies, 5 runs (18 atoms, 5×5×5 k-mesh, spin-polarised): from 22 s (bands at 262 k-points) to 67 s (bands at 320 k-points) on 16 vCPUs (Intel Xeon), summing to 3.4 min.", "BoltzTraP2, band interpolation and Boltzmann transport (18 atoms, 14 bands, 575 irreducible k-points): 8 s on 4 vCPUs (AMD EPYC).", "Together these used 55 vCPU-minutes."]}}